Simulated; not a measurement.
{"formula": "Ba3As4", "space_group": "Fdd2", "property": "infrared spectrum", "method": {"name": "r²SCAN+rVV10, from the harmonic vibrations at Γ and the Born charges, with the response to a field in r²SCAN", "program": "dft", "known_error": "In our tests of r²SCAN on 200 measured infrared and Raman lines of 41 crystals, half of the frequencies were within 1.6% and nine in ten within 7%, soft ones worst, but no intensity was compared with a measurement."}, "notes": ["By symmetry, the optical modes are 10A2, seen in Raman spectra alone; and 9A1 + 10B1 + 10B2, seen in both Raman and infrared spectra.", "Only a few kinds of bond are examined in naming a mode's motion, so it may also stretch others.", "The lines are at their harmonic, transverse frequencies. Stability away from Γ wasn't calculated. Intensities are areas, averaged over directions and for a mole of the formula as it's written. A relative one has the largest as 100, and is null where symmetry forbids the line. Brackets give the direction of the field that is absorbed. Only the main shares of the kinetic energy are given."], "caution": "The crystal's structure or ground state is in some doubt; see the notes after the results.", "values": {"infrared_active_lines": 29, "strongest_line_cm-1": 112, "its_intensity_km_per_mol": 215, "total_intensity_km_per_mol": 1166, "highest_polar_longitudinal_frequency_cm-1": 235, "lines": [{"frequency_cm-1": 47, "symmetry": "A2", "relative_intensity": null, "raman_active": true, "kinetic_energy": "Ba 59%, As 41%"}, {"frequency_cm-1": 55, "symmetry": "B2 (∥ b)", "relative_intensity": 9, "raman_active": true, "kinetic_energy": "Ba 61%, As 39%"}, {"frequency_cm-1": 56, "symmetry": "B1 (∥ a)", "relative_intensity": 10, "raman_active": true, "kinetic_energy": "Ba 95%"}, {"frequency_cm-1": 59, "symmetry": "B2 (∥ b)", "relative_intensity": 7, "raman_active": true, "kinetic_energy": "Ba 84%, As 16%"}, {"frequency_cm-1": 62, "symmetry": "B1 (∥ a)", "relative_intensity": 0, "raman_active": true, "kinetic_energy": "Ba 67%, As 33%"}, {"frequency_cm-1": 68, "symmetry": "A2", "relative_intensity": null, "raman_active": true, "kinetic_energy": "Ba 69%, As 31%"}, {"frequency_cm-1": 71, "symmetry": "A1 (∥ c)", "relative_intensity": 3, "raman_active": true, "kinetic_energy": "Ba 60%, As 40%"}, {"frequency_cm-1": 77, "symmetry": "B2 (∥ b)", "relative_intensity": 0, "raman_active": true, "kinetic_energy": "Ba 85%"}, {"frequency_cm-1": 79, "symmetry": "B1 (∥ a)", "relative_intensity": 2, "raman_active": true, "kinetic_energy": "Ba 60%, As 40%"}, {"frequency_cm-1": 79, "symmetry": "A1 (∥ c)", "relative_intensity": 0, "raman_active": true, "kinetic_energy": "Ba 86%"}, {"frequency_cm-1": 80, "symmetry": "A2", "relative_intensity": null, "raman_active": true, "kinetic_energy": "Ba 79%, As 21%"}, {"frequency_cm-1": 83, "symmetry": "B2 (∥ b)", "relative_intensity": 13, "raman_active": true, "kinetic_energy": "As 84%, Ba 16%", "motion": "turns As₄ groups"}, {"frequency_cm-1": 85, "symmetry": "A1 (∥ c)", "relative_intensity": 22, "raman_active": true, "kinetic_energy": "Ba 74%, As 26%"}, {"frequency_cm-1": 87, "symmetry": "B1 (∥ a)", "relative_intensity": 12, "raman_active": true, "kinetic_energy": "Ba 84%, As 16%"}, {"frequency_cm-1": 94, "symmetry": "B1 (∥ a)", "relative_intensity": 3, "raman_active": true, "kinetic_energy": "As 82%, Ba 18%"}, {"frequency_cm-1": 99, "symmetry": "B2 (∥ b)", "relative_intensity": 11, "raman_active": true, "kinetic_energy": "Ba 65%, As 35%"}, {"frequency_cm-1": 111, "symmetry": "B1 (∥ a)", "relative_intensity": 17, "raman_active": true, "kinetic_energy": "As 71%, Ba 29%"}, {"frequency_cm-1": 111, "symmetry": "A1 (∥ c)", "relative_intensity": 7, "raman_active": true, "kinetic_energy": "As 61%, Ba 39%"}, {"frequency_cm-1": 112, "symmetry": "A2", "relative_intensity": null, "raman_active": true, "kinetic_energy": "Ba 95%"}, {"frequency_cm-1": 112, "symmetry": "B1 (∥ a)", "relative_intensity": 100, "raman_active": true, "kinetic_energy": "As 64%, Ba 36%"}, {"frequency_cm-1": 112, "symmetry": "B2 (∥ b)", "relative_intensity": 6, "raman_active": true, "kinetic_energy": "As 85%, Ba 15%", "motion": "turns As₄ groups"}, {"frequency_cm-1": 113, "symmetry": "A2", "relative_intensity": null, "raman_active": true, "kinetic_energy": "As 77%, Ba 23%", "motion": "bends As₄ groups"}, {"frequency_cm-1": 115, "symmetry": "A1 (∥ c)", "relative_intensity": 2, "raman_active": true, "kinetic_energy": "As 80%, Ba 20%", "motion": "bends As₄ groups"}, {"frequency_cm-1": 117, "symmetry": "A2", "relative_intensity": null, "raman_active": true, "kinetic_energy": "As 85%, Ba 15%", "motion": "bends As₄ groups"}, {"frequency_cm-1": 118, "symmetry": "B2 (∥ b)", "relative_intensity": 43, "raman_active": true, "kinetic_energy": "Ba 53%, As 47%"}, {"frequency_cm-1": 119, "symmetry": "A2", "relative_intensity": null, "raman_active": true, "kinetic_energy": "As 76%, Ba 24%"}, {"frequency_cm-1": 125, "symmetry": "A1 (∥ c)", "relative_intensity": 73, "raman_active": true, "kinetic_energy": "As 67%, Ba 33%"}, {"frequency_cm-1": 130, "symmetry": "B1 (∥ a)", "relative_intensity": 3, "raman_active": true, "kinetic_energy": "As 66%, Ba 34%"}, {"frequency_cm-1": 130, "symmetry": "B2 (∥ b)", "relative_intensity": 74, "raman_active": true, "kinetic_energy": "As 60%, Ba 40%"}, {"frequency_cm-1": 135, "symmetry": "A1 (∥ c)", "relative_intensity": 41, "raman_active": true, "kinetic_energy": "As 76%, Ba 24%", "motion": "bends As₄ groups"}, {"frequency_cm-1": 138, "symmetry": "B1 (∥ a)", "relative_intensity": 0, "raman_active": true, "kinetic_energy": "As 81%, Ba 19%"}, {"frequency_cm-1": 141, "symmetry": "B2 (∥ b)", "relative_intensity": 5, "raman_active": true, "kinetic_energy": "As 78%, Ba 22%", "motion": "bends As₄ groups"}, {"frequency_cm-1": 142, "symmetry": "A2", "relative_intensity": null, "raman_active": true, "kinetic_energy": "As 65%, Ba 35%"}, {"frequency_cm-1": 179, "symmetry": "A2", "relative_intensity": null, "raman_active": true, "kinetic_energy": "As 100%", "motion": "stretches As–As"}, {"frequency_cm-1": 181, "symmetry": "A1 (∥ c)", "relative_intensity": 3, "raman_active": true, "kinetic_energy": "As 96%", "motion": "stretches As–As"}, {"frequency_cm-1": 226, "symmetry": "B2 (∥ b)", "relative_intensity": 23, "raman_active": true, "kinetic_energy": "As 99%", "motion": "stretches As–As"}, {"frequency_cm-1": 227, "symmetry": "A2", "relative_intensity": null, "raman_active": true, "kinetic_energy": "As 99%", "motion": "stretches As–As"}, {"frequency_cm-1": 230, "symmetry": "A1 (∥ c)", "relative_intensity": 6, "raman_active": true, "kinetic_energy": "As 98%", "motion": "stretches As–As"}, {"frequency_cm-1": 230, "symmetry": "B1 (∥ a)", "relative_intensity": 44, "raman_active": true, "kinetic_energy": "As 98%", "motion": "stretches As–As"}]}, "structure": {"cell": {"a": 15.421, "b": 18.823, "c": 6.309}, "sites": [["Ba", "8a", 0, 0, 0], ["Ba", "16b", -0.001, 0.1675, 0.4907], ["As", "16b", 0.083, 0.0002, 0.4967], ["As", "16b", 0.0901, 0.3288, 0.498]], "relaxed_in": "r²SCAN+rVV10", "starting_structure": "a calculated one, made by putting other elements into a structure from the Materials Project or the Crystallography Open Database and relaxing it with the learned potential PET-OMat"}, "ground_state": {"method": "r²SCAN+rVV10", "program": "dft", "energy_above_hull_meV_per_atom": 0, "magnetic_order": "none"}, "notes_on_the_results": {"notes": ["The Born charges, as means over directions and each element's atoms, are 2.48 for Ba and −1.86 for As. A line's dipole needn't follow from the mean Born charges, since their principal values run from 1.19 to 2.98 for Ba and from −3.57 to 0.13 for As.", "The remaining notes are on the crystal's structure and ground state.", "At its size, the gap in r²SCAN+rVV10 is typically 20 to 40% too narrow, by our tests, and can be under half the real one."]}, "run_times": {"this_property": ["r²SCAN+rVV10 finite-difference Γ-point phonons with their ground state (14 atoms, 81 k-points): 1.8 min on 16 vCPUs (AMD EPYC).", "r²SCAN DFPT permittivity and Born charges with their ground state (14 atoms, 81 k-points, further k-points of its own for the field's response): 2.3 min on 16 vCPUs (Intel Xeon).", "Together these used 65 vCPU-minutes."]}}